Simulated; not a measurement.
{"molecule": "(SiH2O)3", "what": "How cyclotrisiloxane ionises, takes up an electron and breaks into ions, in the gas", "formula": "H6O3Si3", "smiles": "O1[SiH2]O[SiH2]O[SiH2]1", "about": "Each species is calculated as one molecule in vacuum, in its lowest form found. Molecules are chosen to fill series, and some have never been made.", "series": ["The ions of siloxanes, in the gas", "Ions by the loss of H from siloxanes, in the gas"], "method": {"program": "PySCF 2.15.1, with density fitting. Our own code converges most of its orbitals, by direct minimisation, moves the atoms, and does some of its sums in a faster order.", "structures": "Relaxed in ωB97X-D3(BJ) and def2-TZVP (def2-SVP on C and H past 12 atoms), with core potentials beyond Kr, and with diffuse s and p functions for an anion. Differences of its forces gave the harmonic vibrations. Hirshfeld's charges and spins rest on spherical, spin-restricted Hartree–Fock atoms in their ground configurations, with fractional fillings.", "search": "A neutral's shapes, conformers and spins were searched with the learned potential OrbMol-v2, and then with DFT. Each ion was relaxed in its likely spins, first in def2-SVP, from the neutral's structure, from forms that the potential proposed and, with up to 8 atoms, from stretched and bent ones. It's the lowest form that any start reached, even if its bonds changed. Other isomers weren't searched for, and may lie lower.", "energies": "Differences of single points on those structures, with all electrons and scalar relativity (X2C), in x2c-TZVPPall with diffuse s, p and d functions (on H, x2c-TZVPall with a diffuse s). Each electronic state is the lowest found in ωB97X-D3(BJ), and the other methods start from it. Open shells are unrestricted, and so is a singlet where that was found to lower it. The main method is ωB97M-V, whose VV10 term is added after convergence, and B2GP-PLYP is a double hybrid. Each species has the spin that is lowest in ωB97M-V, unless all three other functionals put another lower. PBE0, and r²SCAN more so, tend to spread a hole or an extra electron too widely, which makes such ions too stable. An anion counts only if it holds its electron, in ωB97M-V and at its own structure, since the energy of one that doesn't depends on the basis.", "CCSD(T)": "On BHandHLYP's determinant of the same state, in x2c-QZVPPall with diffuse s to f functions (on H, x2c-TZVPPall with diffuse s and p). The empty orbitals are cut to the natural ones with fillings over about 10⁻⁴, and MP2 adds the rest. The valence is correlated, with the outer core of groups 1 to 12 and the filled d shell of groups 13 and 14. It isn't extrapolated to a complete basis.", "shared_terms": "Every method's value includes the same spin–orbit shift, from two-component X2C with Boettger's screening, in a split-valence basis, with 30% exact and 70% non-collinear Slater exchange, whose spin part is scaled where a transition metal's spin would otherwise change. In tests that scaling itself lowered a state by up to 0.14 eV (2% of an ionisation energy), and which states had it isn't recorded. The shift can also miss much of a degenerate level's lowering, which matters most in small radicals of heavy metals. Adiabatic values and thresholds are for 0 K, with the same unscaled zero-point energies. Vertical ones have none. An affinity is positive where the anion lies below the neutral."}, "checks_against_measurements": ["On 58 measured vertical ionisation energies of main-group molecules (all closed-shell, and mostly halides, hydrides and organics), ωB97M-V is off by a mean of 0.14 eV (1.3%), which passes the limit of 3% that was set beforehand, as do its trends. Its mean signed error is -0.7%, and its largest is 0.64 eV. Its differences between related molecules are 8% off, and 123 of the 123 that are clearly not zero have the right sign. The other methods' mean errors are PBE0-D3(BJ) 2.6% on 58, r²SCAN-D4 3.9% on 58, B2GP-PLYP-D3(BJ) 1.5% on 58, CCSD(T) 0.8% on 57.", "On 34 measured adiabatic ionisation energies of main-group molecules (mostly small hydrides, halides and alkyls, and none of Ga, In, Sn or Zn), ωB97M-V is off by a mean of 0.16 eV (1.6%), which passes the limit of 3% that was set beforehand, as do its trends. Its mean signed error is -1.5%, and its largest is 0.49 eV. Its differences between related molecules are 6% off, and 62 of the 63 that are clearly not zero have the right sign. The other methods' mean errors are PBE0-D3(BJ) 2.0% on 52, r²SCAN-D4 2.6% on 52, B2GP-PLYP-D3(BJ) 1.4% on 52, CCSD(T) 0.7% on 52. Cases that ωB97M-V was probably fitted to don't count for it.", "On 16 measured thresholds of dissociative ionisation (of halomethanes, three hydrides and three carbonyls), ωB97M-V is off by a mean of 0.25 eV (2.1%), which passes the limit of 3% that was set beforehand, as do its trends. It had no case like this one, so this counts as unchecked.", "Vertical affinities and the other thresholds have no check of their own."], "check_of_the_search": "120 of these molecules, of up to 25 atoms, were drawn at random and calculated again from other starts, with twice the search. Of 63 main-group ones, 59 kept their ionisation energies and adiabatic affinity within 0.05 eV (about 0.5% of an ionisation energy), and in 1 a value changed by over 0.2 eV or only one search found the ion. Of 57 with a transition metal, 54 kept their ionisation energies and adiabatic affinity within 0.05 eV (about 0.5% of an ionisation energy), and in none a value changed by over 0.2 eV or only one search found the ion.", "check_in_a_second_code": "Psi4 1.11 repeated ωB97M-V's single points for 56 small molecules drawn at random, from its own first guess and with no search for the electronic state. Of 99 adiabatic ionisation energies and affinities, 88 agree within 0.02 eV (about 0.2% of an ionisation energy, or 1% of an affinity), and 9 differ by over 0.1 eV. In 8 of those Psi4's total energies are the higher, as they would be if it stopped in a higher state. The median difference is 0.3 meV. ", "doubts": ["Some of these results are doubtful; see the notes after them."], "ionisation": {"vertical_ionisation_energy": {"eV": {"ωB97M-V": 10.79, "PBE0-D3(BJ)": 10.2, "r²SCAN-D4": 9.83, "B2GP-PLYP-D3(BJ)": 10.68, "CCSD(T)": 11.05}, "agreement": "They agree on its sign, and span 1.22 eV (11% of ωB97M-V's).", "of_which_eV": {"spin–orbit": 0.0}}, "adiabatic_ionisation_energy": {"eV": {"ωB97M-V": 10.47, "PBE0-D3(BJ)": 10.24, "r²SCAN-D4": 10.07, "B2GP-PLYP-D3(BJ)": 10.45, "CCSD(T)": 10.62}, "agreement": "They agree on its sign, and span 0.55 eV (5% of ωB97M-V's).", "of_which_eV": {"zero-point": -0.15, "spin–orbit": 0.0}}, "the_ion's_relaxation_from_the_neutral's_structure_in_ωB97M-V_eV": -0.17, "the_orbital_that_is_emptied_in_ωB97M-V": {"percent_on": {"H 1s": 56, "O 2p": 35, "Si 3p": 6}, "rms_radius_Å": 2.6, "without_that_electron_it_is_a": "doublet"}}, "attachment": {"notes": ["At the neutral's structure, (SiH2O)3⁻ isn't bound in these calculations, so no vertical affinity is given.", "No form of (SiH2O)3⁻ was found that holds its electron and lies less than 1 eV above (SiH2O)3, in ωB97X-D3(BJ) and without zero-point energy."]}, "breaking": {"a_threshold_is": "The least energy that an electron has to bring, for two parts at rest in their lowest forms. An ion can appear later than that, since no barrier or rate of breaking is calculated, and attachment happens only at the molecule's resonances, which aren't calculated either. A negative threshold means that the step gives out energy. To break a bond into neutrals or an ion pair, an electron usually has to excite the molecule first, which can take several eV more than the energy given. Only the breaks that are listed were calculated, and another, such as one within a ligand or the loss of H2 or HX, may need less.", "breaks": [{"parts": [{"species": "H5O3Si3 (SMILES O1[SiH]O[SiH2]O[SiH2]1)", "spins": {"H5O3Si3 (SMILES O1[SiH]O[SiH2]O[SiH2]1)": "doublet", "H5O3Si3⁺ (from the SMILES O1[SiH]O[SiH2]O[SiH2]1)": "singlet", "H5O3Si3⁻ (from the SMILES O1[SiH]O[SiH2]O[SiH2]1)": "singlet"}, "in_ωB97M-V_eV": {"adiabatic ionisation energy": 6.61, "adiabatic electron affinity": 1.84}}, {"species": "H", "name": "hydrogen atom", "spins": {"H": "doublet", "H⁺": "singlet", "H⁻": "singlet"}, "in_ωB97M-V_eV": {"adiabatic ionisation energy": 13.45, "adiabatic electron affinity": 0.76}}], "thresholds": [{"bond dissociation energy at 0 K": "(SiH2O)3 → H5O3Si3 (SMILES O1[SiH]O[SiH2]O[SiH2]1) + H", "eV": {"ωB97M-V": 4.05, "PBE0-D3(BJ)": 3.81, "r²SCAN-D4": 3.81, "B2GP-PLYP-D3(BJ)": 3.94, "CCSD(T)": 4.05}, "agreement": "They agree on its sign, and span 0.24 eV (6% of ωB97M-V's).", "of_which_eV": {"zero-point": -0.27, "spin–orbit": 0.0}}, {"dissociative ionisation": "e⁻ + (SiH2O)3 → H5O3Si3⁺ (from the SMILES O1[SiH]O[SiH2]O[SiH2]1) + H + 2 e⁻", "eV": {"ωB97M-V": 10.66, "PBE0-D3(BJ)": 10.64, "r²SCAN-D4": 10.71, "B2GP-PLYP-D3(BJ)": 10.62, "CCSD(T)": 10.76}, "agreement": "They agree on its sign, and span 0.14 eV (1% of ωB97M-V's).", "of_which_eV": {"zero-point": -0.24, "spin–orbit": 0.0}, "dissociation_energy_of_(SiH2O)3⁺_into_these_in_ωB97M-V_eV": 0.19}, {"dissociative ionisation": "e⁻ + (SiH2O)3 → H5O3Si3 (SMILES O1[SiH]O[SiH2]O[SiH2]1) + H⁺ + 2 e⁻", "eV": {"ωB97M-V": 17.5, "PBE0-D3(BJ)": 17.45, "r²SCAN-D4": 17.42, "B2GP-PLYP-D3(BJ)": 17.52, "CCSD(T)": 17.65}, "agreement": "They agree on its sign, and span 0.23 eV (1% of ωB97M-V's).", "of_which_eV": {"zero-point": -0.27, "spin–orbit": 0.0}, "dissociation_energy_of_(SiH2O)3⁺_into_these_in_ωB97M-V_eV": 7.03}, {"dissociative attachment": "e⁻ + (SiH2O)3 → H5O3Si3⁻ (from the SMILES O1[SiH]O[SiH2]O[SiH2]1) + H", "eV": {"ωB97M-V": 2.2, "PBE0-D3(BJ)": 2.19, "r²SCAN-D4": 2.25, "B2GP-PLYP-D3(BJ)": 2.36, "CCSD(T)": 2.31}, "agreement": "They agree on its sign, and span 0.17 eV (8% of ωB97M-V's).", "of_which_eV": {"zero-point": -0.33, "spin–orbit": 0.0}}, {"dissociative attachment": "e⁻ + (SiH2O)3 → H5O3Si3 (SMILES O1[SiH]O[SiH2]O[SiH2]1) + H⁻", "eV": {"ωB97M-V": 3.28, "PBE0-D3(BJ)": 3.23, "r²SCAN-D4": 3.13, "B2GP-PLYP-D3(BJ)": 3.43, "CCSD(T)": 3.33}, "agreement": "They agree on its sign, and span 0.30 eV (9% of ωB97M-V's).", "of_which_eV": {"zero-point": -0.27, "spin–orbit": 0.0}}, {"ion pair": "e⁻ + (SiH2O)3 → H5O3Si3⁺ (from the SMILES O1[SiH]O[SiH2]O[SiH2]1) + H⁻ + e⁻", "eV": {"ωB97M-V": 9.9, "PBE0-D3(BJ)": 10.06, "r²SCAN-D4": 10.03, "B2GP-PLYP-D3(BJ)": 10.11, "CCSD(T)": 10.04}, "agreement": "They agree on its sign, and span 0.21 eV (2% of ωB97M-V's).", "of_which_eV": {"zero-point": -0.24, "spin–orbit": 0.0}}]}], "notes": ["In ωB97M-V the lowest dissociative ionisation here is e⁻ + (SiH2O)3 → H5O3Si3⁺ (from the SMILES O1[SiH]O[SiH2]O[SiH2]1) + H + 2 e⁻, at 10.66 eV. It's the lowest in the other methods too.", "In ωB97M-V the lowest dissociative attachment here is e⁻ + (SiH2O)3 → H5O3Si3⁻ (from the SMILES O1[SiH]O[SiH2]O[SiH2]1) + H, at 2.20 eV. It's the lowest in the other methods too."]}, "structures": [{"species": "(SiH2O)3", "spin": "singlet", "starts_relaxed": {"by the learned potential": 16, "by DFT": 1}, "in_ωB97X-D3(BJ)": {"parts": [{"part": "O", "count": 3, "distances_Å": {"Si–O": [1.641, 1.641]}, "Hirshfeld_charge_e": -0.35}, {"part": "SiH2", "count": 3, "distances_Å": {"Si–H": [1.477, 1.477]}, "Hirshfeld_charge_e": 0.35}], "zero_point_energy_eV": 1.885, "atoms_Å": "O 0.000 0.000 0.000; Si 1.006 1.209 0.468; O 0.177 2.623 0.393; Si -1.364 2.965 -0.056; O -2.106 1.557 -0.455; Si -1.568 0.008 -0.483; H 2.160 1.268 -0.452; H 1.442 0.972 1.859; H -2.076 3.590 1.077; H -1.344 3.857 -1.234; H -2.372 -0.806 0.451; H -1.657 -0.516 -1.862"}}, {"species": "(SiH2O)3⁺", "spin": "doublet", "⟨S²⟩_in_ωB97M-V": 0.76, "starts_relaxed": {"by the learned potential": 20, "by DFT": 3}, "in_ωB97X-D3(BJ)": {"parts": [{"part": "O", "count": 2, "distances_Å": {"Si–O": [1.577, 1.715]}, "Hirshfeld_charge_e": -0.3, "Hirshfeld_spin": 0.07}, {"part": "SiH2", "count": 1, "distances_Å": {"Si–H": [1.566, 1.57]}, "Hirshfeld_charge_e": 0.91, "Hirshfeld_spin": 0.84}, {"part": "SiH2", "count": 2, "distances_Å": {"Si–H": [1.466, 1.466]}, "Hirshfeld_charge_e": 0.51, "Hirshfeld_spin": 0.01}, {"part": "O", "count": 1, "distances_Å": {"Si–O": [1.633, 1.633]}, "Hirshfeld_charge_e": -0.34, "Hirshfeld_spin": 0.0}], "zero_point_energy_eV": 1.735, "atoms_Å": "O 0.000 0.000 0.000; Si 0.866 1.244 0.436; O 0.193 2.670 0.410; Si -1.416 3.043 -0.052; O -2.053 1.589 -0.433; Si -1.637 0.011 -0.509; H 2.331 1.225 -0.128; H 1.763 0.986 1.693; H -2.058 3.622 1.131; H -1.312 3.913 -1.228; H -2.376 -0.790 0.472; H -1.640 -0.484 -1.889"}}], "notes_on_the_results": {"doubts": ["In PBE0-D3(BJ) and r²SCAN-D4 the adiabatic ionisation energy is above the vertical one, by up to 0.39 eV in electronic energy, which a method's own lowest structures and states couldn't give. These are single points on ωB97X-D3(BJ)'s, so at least one of the two values is poor there."]}, "run_times": ["search over shapes, conformers and spins, with the learned potential OrbMol-v2, 2 runs (11 to 12 atoms): 19 to 21 s each on 4 vCPUs (AMD EPYC).", "ωB97X-D3(BJ) relaxations of a neutral species, with its vibrations, and its single points in four functionals and with spin–orbit coupling, and its ions at that structure, its Hartree–Fock orbitals and its dipole in small fields, in PySCF, 2 runs (11 to 12 atoms): 629 to 959 s each on 8 vCPUs (AMD EPYC).", "CCSD(T) in a quadruple-zeta basis, in PySCF, 9 runs (11 to 12 atoms): 141 to 1,584 s each on 16 vCPUs (AMD EPYC, Intel Xeon).", "search over the ions' shapes, conformers and spins, with the learned potential OrbMol-v2, 2 runs (11 to 12 atoms): 48 to 63 s each on 4 vCPUs (AMD EPYC).", "ωB97X-D3(BJ) relaxations of a cation, with its vibrations, and its single points in four functionals and with spin–orbit coupling, in PySCF, 2 runs (11 to 12 atoms): 493 to 1,304 s each on 8 vCPUs (AMD EPYC, Intel Xeon).", "ωB97X-D3(BJ) relaxations of an anion, in PySCF (12 atoms): 167 s on 8 vCPUs (AMD EPYC).", "ωB97X-D3(BJ) relaxations of an anion, with its vibrations, and its single points in four functionals and with spin–orbit coupling, in PySCF (11 atoms): 725 s on 8 vCPUs (AMD EPYC).", "ωB97X-D3(BJ) relaxations of a neutral species, with its vibrations, and its single points in four functionals and with spin–orbit coupling, and its ions at that structure, its Hartree–Fock orbitals and its dipole in small fields, in PySCF (1 atoms): 6 s on 4 vCPUs (AMD EPYC).", "CCSD(T) in a quadruple-zeta basis, in PySCF, 3 runs (1 atoms): 4 s each on 4 vCPUs (AMD EPYC).", "ωB97X-D3(BJ) relaxations of a cation, with its vibrations, and its single points in four functionals and with spin–orbit coupling, in PySCF (1 atoms): 4 s on 4 vCPUs (AMD EPYC).", "ωB97X-D3(BJ) relaxations of an anion, with its vibrations, and its single points in four functionals and with spin–orbit coupling, in PySCF (1 atoms): 4 s on 4 vCPUs (AMD EPYC)."]}